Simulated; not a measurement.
{"formula": "CsTlCdBr4", "space_group": "P2_1/m", "property": "refractive index and optical absorption", "method": {"name": "r²SCAN+rVV10 by independent particles, moved to HSE06's gap, without excitons, local fields, phonons or spin–orbit coupling", "program": "dft", "known_error": "In our tests on 54 crystals with direct gaps over 1.2 eV, it missed the refractive index measured below the gap by 3% on average, while Abbe numbers were about a quarter too high, and absorption near the edge was often only half the measured."}, "notes": ["If p, d or f levels of Tl form a band edge, spin–orbit coupling mixes them, which can brighten a weak or forbidden transition, though not one that parity forbids, and can shrink the spread between polarisations.", "The onsets share the error of HSE06's gap. In our tests on ten halides of Tl or Pb, HSE06 without spin–orbit coupling missed the measured gap by 0.3 eV on average, either way.", "In our tests on five halides of Tl or Pb, HSE06's gap with the coupling was 0.4 to 1.0 eV narrower than the measured one.", "Coordinates of k are in the reciprocal axes of the conventional cell.", "The remaining notes are on the crystal's structure and ground state.", "Without spin–orbit coupling, the gap in r²SCAN+rVV10 of a halide of Tl or Pb is typically about 10% too narrow.", "With spin–orbit coupling a gap in r²SCAN+rVV10 is usually too narrow, so it needn't be nearer the real one than the gap without."], "caution": "Some of these results are doubtful; see the notes after them.", "structure": {"cell": {"a": 6.656, "b": 7.665, "c": 10.695, "beta": 114.09}, "sites": [["Cs", "2e", 0.2037, 0.25, 0.4194], ["Tl", "2e", 0.3288, 0.25, 0.979], ["Cd", "2e", 0.6923, 0.25, 0.7986], ["Br", "2e", 0.8812, 0.25, 0.6325], ["Br", "2e", 0.9091, 0.25, 0.0623], ["Br", "4f", 0.5676, 0.0194, 0.2591]], "relaxed_in": "r²SCAN+rVV10", "starting_structure": "a calculated one from the Alexandria database"}, "values": {"refractive_index_at_long_wavelengths": 1.91, "electronic_permittivity": 3.66, "refractive_index_at_589_nm": 1.97, "refractive_index_at_589_nm_by_polarisation": {"along b": 1.94, "nearly perpendicular to the bc plane": 1.96, "at 4° from c": 2.01}, "birefringence_at_long_wavelengths": 0.071, "birefringence_at_589_nm": 0.078, "abbe_number": 22, "onset_of_direct_absorption_at_1_per_μm_eV": 4.5, "onset_above_band_gap_eV": 0.1, "onset_of_direct_absorption_at_10_per_μm_eV": 4.69, "direct_absorption_at_589_nm_per_μm": 0, "efficiency_of_an_ideal_solar_cell_0.5_μm_thick_by_direct_absorption_percent": 0.0}, "ground_state": {"method": "r²SCAN+rVV10", "program": "dft", "energy_above_hull_meV_per_atom": 44, "magnetic_order": "none"}, "notes_on_the_results": {"notes": ["Every transition is moved up by 0.54 eV, which makes the least direct gap 4.40 eV, as in HSE06. That is also its band gap.", "The transition across r²SCAN+rVV10's least direct gap, at the zone-boundary point k = (0.5, 0, 0), is forbidden or nearly so: its Kane energy 2|p|²/m is under 0.01 eV. The first transition at that point whose mean Kane energy is 1 eV or more lies 0.58 eV higher.", "Some polarisation reaches 1 per μm at 4.47 eV, and at 4.63 eV all of them do, a spread of 0.16 eV. The first polarisation lies along a and the last nearly perpendicular to the ab plane, 79° apart.", "Up to 11 eV, the mean ε₂, smoothed by 0.1 eV, has peaks of 4.6 at 6.6 eV and 3.9 at 8.1 eV.", "Spin–orbit coupling, which is left out, narrows the least direct gap by 0.35 eV, and may move the onsets by as much.", "The remaining notes are on the crystal's structure and ground state.", "The crystal's relaxation moved far from the starting structure."]}, "run_times": {"this_property": ["HSE06 single point with band energies (14 atoms, 12 k-points, bands at 7 k-points): 34 s on 16 vCPUs (Intel Xeon).", "r²SCAN+rVV10 single point with independent-particle optics (14 atoms, 36 k-points, 155 bands, k·p interpolation between the k-points): 2.5 min on 4 vCPUs (Intel Xeon).", "r²SCAN+rVV10 single point with independent-particle optics (14 atoms, 36 k-points, 1 k-point for the optics, 40 empty bands): 59 s on 4 vCPUs (Intel Xeon).", "Together these used 23 vCPU-minutes."]}}